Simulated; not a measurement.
{"formula": "Hg(NO3)I", "space_group": "Pnma", "property": "refractive index and optical absorption", "method": {"name": "r²SCAN+rVV10 by independent particles, moved to HSE06's gap, without excitons, local fields, phonons or spin–orbit coupling", "program": "dft", "known_error": "In our tests on 54 crystals with direct gaps over 1.2 eV, it missed the refractive index measured below the gap by 3% on average, while Abbe numbers were about a quarter too high, and absorption near the edge was often only half the measured."}, "notes": ["Local fields would lower the index and the absorption most for light polarised perpendicular to its layers. In our tests on four layered semiconductors, that index less the one within the layers was 0.2 to 0.6 too high, so a large birefringence may be half the real one, and a small one many times too small or of the wrong sign. If p, d or f levels of Hg and I form a band edge, spin–orbit coupling mixes them, which can brighten a weak or forbidden transition, though not one that parity forbids, and can shrink the spread between polarisations.", "The onsets share the error of HSE06's gap. In our tests on 150 semiconductors to which it gave 1 to 4 eV, HSE06 missed the measured gap by 0.3 eV on average, and was up to about 1 eV too narrow in ionic ones.", "Coordinates of k are in the reciprocal axes of the conventional cell.", "The remaining notes are on the crystal's structure and ground state.", "The gap in r²SCAN+rVV10 is typically 20 to 30% too narrow, by our tests."], "structure": {"cell": {"a": 7.268, "b": 5.248, "c": 12.547}, "sites": [["Hg", "4c", 0.0949, 0.25, 0.2351], ["N", "4c", 0.071, 0.25, 0.845], ["I", "4c", 0.3727, 0.25, 0.0932], ["O", "4c", 0.4376, 0.25, 0.72], ["O", "8d", 0.1354, 0.0423, 0.8765]], "relaxed_in": "r²SCAN+rVV10", "starting_structure": "a calculated one from the Materials Project"}, "values": {"refractive_index_at_long_wavelengths": 1.98, "electronic_permittivity": 3.91, "refractive_index_at_589_nm": 2.05, "refractive_index_at_589_nm_by_polarisation": {"along a": 2.11, "along b": 1.94, "along c": 2.1}, "birefringence_at_long_wavelengths": 0.142, "birefringence_at_589_nm": 0.17, "abbe_number": 18, "onset_of_direct_absorption_at_1_per_μm_eV": 3.88, "onset_above_band_gap_eV": 0.26, "onset_of_direct_absorption_at_10_per_μm_eV": 4.51, "direct_absorption_at_589_nm_per_μm": 0, "efficiency_of_an_ideal_solar_cell_0.5_μm_thick_by_direct_absorption_percent": 0.3}, "ground_state": {"method": "r²SCAN+rVV10", "program": "dft", "energy_above_hull_meV_per_atom": 0, "magnetic_order": "none"}, "notes_on_the_results": {"notes": ["Every transition is moved up by 0.90 eV, which makes the least direct gap 3.65 eV, as in HSE06. The band gap in HSE06 is 3.62 eV, and without phonons nothing is absorbed between the two.", "The transition across r²SCAN+rVV10's least direct gap, at a point near k = (0.3, 0, 0), is weak: its Kane energy 2|p|²/m is 0.09 eV, as a mean over polarisations (0.00 along a, 0.26 along b and 0.00 along c). The first transition at that point whose mean Kane energy is 1 eV or more lies 1.21 eV higher.", "Some polarisation reaches 1 per μm at 3.69 eV, and at 4.14 eV all of them do, a spread of 0.45 eV. By axis, it is first reached at 4.03 eV along a, 3.69 eV along b and 4.14 eV along c.", "Up to 11 eV, the mean ε₂, smoothed, has peaks of 6.6 at 6.7 eV and 3.1 at 9.1 eV."]}, "run_times": {"this_property": ["HSE06 single point with band energies (24 atoms, 30 k-points, bands at 8 k-points): 37 s on 32 vCPUs (AMD EPYC).", "r²SCAN+rVV10 single point with independent-particle optics, 2 runs (24 atoms, 40 k-points): 56 s (1 k-point for the optics, 44 empty bands) and 13 min (92 empty bands) on 4 vCPUs (AMD EPYC).", "Together these used 76 vCPU-minutes."]}}